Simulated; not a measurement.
{"formula": "BiSbS3", "space_group": "C2/m", "property": "Mössbauer parameters", "of": {"nucleus": "121Sb"}, "method": {"name": "r²SCAN+rVV10", "program": "dft", "known_error": "In our tests its isomer shifts missed 16 measured ones by 0.5 mm/s on average, and its quadrupole couplings missed 83 measured ones of various elements, three of them Sb's, by 10% in the median."}, "notes": ["The parameters are for atoms at rest. Velocities are for the γ ray of 37.13 keV. The coupling is eQVzz, for the ground level's tabulated quadrupole moment Q of −543 mb (Stone, IAEA, INDC(NDS)-0833, 2021).", "The isomer shift is against InSb, from the density at the nucleus by a straight line that is fitted to the measured shifts of 16 sites. In our tests that line put InSb itself at +0.47 mm/s, and not at zero. How well it ranks similar crystals hasn't been tested.", "Spin–orbit coupling is left out, which can move the gradients at and beside Bi and Sb. In our tests it moved some heavy elements' by next to nothing, and Bi's in Bi₂Se₃ by over half.", "The remaining notes are on the crystal's structure and ground state.", "Without spin–orbit coupling, a narrow gap in r²SCAN+rVV10 of a compound of Sb, Te, Hg or Tl can be too wide as well as too narrow."], "caution": "The crystal's structure or ground state is in some doubt; see the notes after the results.", "structure": {"cell": {"a": 17.034, "b": 3.859, "c": 7.879, "beta": 99.75}, "sites": [["Bi", "4i", 0.2234, 0, 0.2393], ["Sb", "4i", 0.4461, 0, 0.3], ["S", "4i", 0.0275, 0, 0.2209], ["S", "4i", 0.1825, 0, 0.5975], ["S", "4i", 0.3396, 0, 0.0383]], "relaxed_in": "r²SCAN+rVV10", "starting_structure": "a calculated one from the Alexandria database"}, "values": {"sites": {"Sb": {"isomer_shift_mm_per_s": -4.92, "quadrupole_coupling_mm_per_s": 6.39, "Vzz_1e21_V_per_m2": -14.6, "asymmetry": 0.16, "Vzz_axis": "at 54° to its shortest bond (to S)"}}}, "ground_state": {"method": "r²SCAN+rVV10", "program": "dft", "energy_above_hull_meV_per_atom": 89, "magnetic_order": "none"}, "notes_on_the_results": {"notes": ["By Löwdin's projections, Sb's valence shell holds 1.81 s and 2.43 p electrons, of which the p orbital along the axis of Vzz holds 0.92 electrons, and the two across it 0.76 each on average. These counts move charge from anions to cations, so they compare only between sites with like neighbours, and to about 0.03 electron. In our tests an imbalance of under 0.2 electron followed the gradient poorly. In a few test crystals an s electron was worth about −19 mm/s of shift, and a p electron +1.", "The remaining notes are on the crystal's structure and ground state.", "Another structure of this formula, one from the Materials Project in space group Pnma, lies 87 meV per atom below the crystal."]}, "run_times": {"this_property": ["r²SCAN+rVV10 single point with electric field gradients (10 atoms, 160 k-points): 8 s on 16 vCPUs (AMD EPYC).", "r²SCAN+rVV10 single point (10 atoms, 160 k-points): 13 s on 16 vCPUs (AMD EPYC).", "Together these used 5.6 vCPU-minutes."]}}